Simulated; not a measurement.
{"formula": "LiSrYSe3", "space_group": "C2/m", "property": "refractive index and optical absorption", "method": {"name": "r²SCAN+rVV10 by independent particles, moved to HSE06's gap, without excitons, local fields, phonons or spin–orbit coupling", "program": "dft", "known_error": "In our tests on 54 crystals with direct gaps over 1.2 eV, it missed the refractive index measured below the gap by 3% on average, while Abbe numbers were about a quarter too high, and absorption near the edge was often only half the measured."}, "notes": ["The onsets share the error of HSE06's gap. In our tests on 150 semiconductors to which it gave 1 to 4 eV, HSE06 missed the measured gap by 0.3 eV on average, and was up to about 1 eV too narrow in ionic ones.", "Coordinates of k are in the reciprocal axes of the conventional cell.", "The remaining notes are on the crystal's structure and ground state.", "The gap in r²SCAN+rVV10 is typically 20 to 30% too narrow, by our tests."], "caution": "Some of these results are doubtful; see the notes after them.", "values": {"refractive_index_at_long_wavelengths": 2.38, "electronic_permittivity": 5.65, "refractive_index_at_589_nm": 2.53, "refractive_index_at_589_nm_by_polarisation": {"at 3° from c": 2.49, "along b": 2.55, "nearly perpendicular to the bc plane": 2.56}, "birefringence_at_long_wavelengths": 0.055, "birefringence_at_589_nm": 0.069, "abbe_number": null, "onset_of_direct_absorption_at_1_per_μm_eV": 2.75, "onset_above_band_gap_eV": 0.65, "onset_of_direct_absorption_at_10_per_μm_eV": 3.42, "direct_absorption_at_589_nm_per_μm": 0, "efficiency_of_an_ideal_solar_cell_0.5_μm_thick_by_direct_absorption_percent": 6.3}, "structure": {"cell": {"a": 17.644, "b": 4.109, "c": 8.617, "beta": 104.2}, "sites": [["Li", "4i", 0.0035, 0, 0.7009], ["Sr", "4i", 0.3662, 0, 0.9346], ["Y", "4i", 0.3341, 0, 0.4122], ["Se", "2a", 0, 0, 0], ["Se", "2d", 0, 0.5, 0.5], ["Se", "4i", 0.1672, 0, 0.3569], ["Se", "4i", 0.176, 0, 0.8177]], "relaxed_in": "r²SCAN+rVV10", "starting_structure": "a calculated one from the Open Quantum Materials Database"}, "ground_state": {"method": "r²SCAN+rVV10", "program": "dft", "energy_above_hull_meV_per_atom": 13, "magnetic_order": "none"}, "notes_on_the_results": {"notes": ["Every transition is moved up by 0.48 eV, which makes the least direct gap 2.39 eV, as in HSE06. The band gap in HSE06 is 2.11 eV, and without phonons nothing is absorbed between the two.", "The transition across r²SCAN+rVV10's least direct gap, at the zone-boundary point k = (1, 0, 0), is weak: its Kane energy 2|p|²/m is 0.04 eV, as a mean over polarisations. The first transition at that point whose mean Kane energy is 1 eV or more lies 1.02 eV higher.", "Direct absorption that is under 1 per μm, but can still matter in a thick piece, begins at the least direct gap of 2.39 eV.", "Some polarisation reaches 1 per μm at 2.60 eV, and at 3.06 eV all of them do, a spread of 0.45 eV. The first polarisation lies at 27° from a and the last at 18° from a, 45° apart. In between, the strongest absorption falls back to 1.3 per μm, at 2.84 eV.", "Up to 9 eV, the mean ε₂, smoothed by 0.1 eV, has a peak of 8.6 at 6.8 eV.", "The mean index rises by 0.1575 from 656 to 486 nm, for an Abbe number of 9.7, which doesn't count, since the crystal absorbs at or near those wavelengths.", "Sunlight (AM1.5G) offers 12.4 mA/cm² above the band gap of 2.11 eV, of which a film 500 nm thick on a mirror, with no reflection at its front, absorbs 3.9 by direct transitions. With only the radiative loss of a perfect absorber with that gap, a film's efficiency would be 6.3%.", "Spin–orbit coupling, which is left out, narrows the band gap by 0.06 eV, and may move the onsets by as much."]}, "run_times": {"this_property": ["HSE06 single point with band energies (12 atoms, 36 k-points, bands at 3 k-points): 36 s on 16 vCPUs (Intel Xeon).", "r²SCAN+rVV10 single point with independent-particle optics (12 atoms, 60 k-points, 30-point k-mesh for the optics, 148 bands, k·p interpolation between the k-points): 93 s on 4 vCPUs (Intel Xeon).", "r²SCAN+rVV10 single point with independent-particle optics (12 atoms, 60 k-points, 1 k-point for the optics, 42 empty bands): 43 s on 4 vCPUs (Intel Xeon).", "Together these used 19 vCPU-minutes."]}}